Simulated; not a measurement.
{"property": "binding of a point defect to a dislocation", "host": "GaN", "host_structure": "wurtzite", "dislocation": "threading edge (a-type) dislocation", "burgers_vector": "1/3⟨11-20⟩, 3.18 Å long", "line": "[0001]", "glide_plane": "{1-100}", "form": "8 ring (rings as seen along the line), which in r²SCAN lies 0.12 eV/Å above the lowest form found", "defect": "Se in place of N", "series": ["Substitutes for N, and its vacancy, at the threading edge (a-type) dislocation (8 ring) in GaN, by defect", "Se in place of N at the dislocations of GaN, by dislocation"], "definition": "The defect's energy in the perfect crystal less that at its best place found at the core, each over the same cell without it, so that a positive value means attraction. The defect is defined by the atoms added and removed, and may take any shape. The main value has the Fermi level at the middle of each method's own gap, and on each side the charge that HSE06 makes stable there, among those found. The cores' own bands keep their filling.", "cell": "A periodic cell of 680 atoms, 10.4 Å long along the line, has two straight dislocations of opposite sign. Each lies 18 Å from the nearest other, and the cell was strained to cancel its mean stress, except along the line. One dislocation takes the defect.", "method": "Plane-wave PAW DFT in our DFT code, at 0 K, with no vibrations or spin–orbit coupling. Every run has a cutoff of 330 eV (the middle of its fade, and below the program's default for many elements) and Gaussian smearing of 0.01 eV. r²SCAN relaxed the structures, at its own lattice. The values in HSE06 and a dielectric-dependent r²SCAN hybrid (18.4% exact exchange, which is 1/ε∞ in r²SCAN) are single points on those. Each supercell's energy follows our DFT code's search for lower electronic states, magnetic ones included. The reference is a perfect supercell of 672 atoms with the same length along the line. Forces are under 0.02 eV/Å, at the k-point (¼, ¼, ¼). Charged cells have Kumagai and Oba's correction, with r²SCAN's static permittivity (a mean of 9.9), and the two cells are aligned by the potential at the atoms farthest from the cores. A charge counts only where our own test finds its carriers bound to the defect, and not spread through the cell or along a core. A carrier that only a hybrid's own relaxation would trap is missed.", "search": "At the core the learned potential PET-MAD made 60 relaxations, from unlike sites and from random leaps. At each charge of the main search another learned potential relaxed 40 starts. DFT relaxed 20 structures: the lowest of those and some sites picked for their strain or bonding, and at other charges its own lowest and some with a bond opened. The perfect crystal was searched likewise, with 3 in DFT.", "known_errors": "This kind of calculation missed its small check against measurements. In Si, r²SCAN binds neutral O 44% and neutral B 90% more strongly than measured, and neutral Au 53% more weakly, though measurements average over sites. A weaker check of sites, mostly against images of nitride alloys, passed with 9 of 10: in eight cases in GaN, AlN and diamond (four from one experiment) r²SCAN puts the solute on the observed side of the core, as its size alone would, and in GaN it picks the dislocation that gathers more Al, but not the one that gathers more Mg. Binding energies in other hosts, and the charge levels, are unchecked. In 15 repeats, a cell with 1.8 times the atoms changed r²SCAN's binding by 0.025 eV (3%) on average, and by up to 0.08 eV (20%) for a charged dopant in GaAs. In 5, a longer line changed it by 0.016 eV (1%) on average. In 29 random cases, two searches from different seeds, one twice as wide and neither with exchanges of atoms, gave main values within 0.05 eV in 25. For a vacancy and an interstitial in SiC they differed by 0.6 and 0.7 eV (19 and 66%). In 6 cases the energy at some charge differed by over 0.1 eV, so the other charges and the levels are less sure. On 67 bindings in 14 semiconductors, r²SCAN in VASP differed by 0.024 eV (2%) on average, and at most by 0.18 eV (43%), for Cu in InP. That leaves out five in which VASP ended in another spin state, and those in which it gave no value. In 58 tests of r²SCAN, PBEsol and RPBE on small cells, these settings gave forces within 0.5% of those at 600 eV with the default cores.", "doubts": ["Some of these results are doubtful; see the notes after them."], "charge": {"at_the_core": 1, "in_the_perfect_crystal": 1}, "binding_energy_eV": {"r²SCAN": 2.86, "HSE06": 2.85, "dielectric-dependent r²SCAN hybrid": 2.82}, "agreement": "All find attraction. They span 0.04 eV, or 1% of their mean size.", "by_charge": {"+2": {"r²SCAN at the core": "leaves holes in a band", "r²SCAN in the perfect crystal": "not calculated"}, "+1": {"r²SCAN at the core": "4 Ga + 1 N at 2.39–2.77 Å, 0.0 μB", "r²SCAN in the perfect crystal": "4 Ga at 2.32–2.34 Å, 0.0 μB", "binding_eV": {"r²SCAN": 2.86, "HSE06": 2.85}}, "0": {"r²SCAN at the core": "4 Ga + 1 N at 2.36–2.74 Å, 1.0 μB", "r²SCAN in the perfect crystal": "leaves electrons in a band"}, "−1": {"r²SCAN at the core": "4 Ga + 1 N at 2.34–2.73 Å, 0.0 μB", "r²SCAN in the perfect crystal": "leaves electrons in a band"}, "−2": {"r²SCAN at the core": "4 Ga + 1 N at 2.33–2.73 Å, 1.0 μB, but not stable while the clean core is neutral, so the core itself may hold these carriers", "r²SCAN in the perfect crystal": "not calculated"}, "−3": {"r²SCAN at the core": "4 Ga + 1 N at 2.32–2.75 Å, 0.0 μB, but not stable while the clean core is neutral, so the core itself may hold these carriers", "r²SCAN in the perfect crystal": "not calculated"}}, "charge_levels": {"about": "Transitions between the charges that count, in eV above the perfect crystal's valence edge, so with no shallow, hydrogen-like ones. HSE06 has only the charges that r²SCAN makes stable, or nearly so, in or near its gap, at the core or in the crystal. The core's are given only within the window in which the clean core stays neutral, as judged by the clean array's bands and by opening or forming a bond to trap two carriers, with like trials of one. Here it's narrowed by a deeper trap, which separate runs found by relaxing a guest's charged form without the guest.", "r²SCAN": {"crystal's_gap": 2.37, "in_the_perfect_crystal": "none found", "window": [0.5, 2.03], "at_the_core": {"+1/0": 1.47, "0/−1": 1.58}, "binding_eV_with_the_Fermi_level_at_the_window's_ends": [2.86, 3.88]}, "HSE06": {"crystal's_gap": 3.21, "in_the_perfect_crystal": "none found", "window": [0.65, 2.76], "at_the_core": {"+1/0": 2.09, "0/−1": 2.12}, "binding_eV_with_the_Fermi_level_at_the_window's_ends": [2.85, 4.16]}}, "by_place": {"about": "r²SCAN's binding at each unlike place that it relaxed, with the charge +1 there and in the perfect crystal. It leaves out 1 where the defect didn't hold that charge or the other dislocation changed, which may be lower.", "columns": ["x from the core's middle (Å)", "y", "the clean site's volume (% over the crystal's)", "nearest atoms", "binding (eV)"], "rows": [[-0.1, 2.2, 10.5, "4 Ga + 1 N at 2.39–2.77 Å", 2.86], [1.6, 1.6, 15.1, "5 Ga at 2.46–2.73 Å", 2.7], [0.2, 0.4, 4.4, "4 Ga + 2 N at 2.39–2.91 Å", 1.53], [13.5, -0.6, -0.8, "4 Ga at 2.31–2.33 Å", -0.17, "between the dislocations"]]}, "structures_in_r²SCAN": {"about": "Of the main states. Atoms are given in Å from the guest, with z along the line, and at the core y normal to {1-100}. The crystal's nearest neighbours are 1.95 Å apart. A Löwdin charge depends on its basis, and suits only a comparison of the two places.", "clean_core": {"period_ang": 5.18, "in_5.18_ang_of_line": {"rings_of_3_4_5_or_7_atoms": {}, "atoms_without_their_four_usual_neighbours": {"Ga bonded to 3 N": 1, "N bonded to 3 Ga": 1}}, "shortest_and_longest_bonds_ang": {"Ga–N": [1.82, 2.22]}, "least_and_greatest_bond_angle_deg": [90, 129]}, "at_the_core": {"ang_from_the_core's_middle": 2.2, "side": "away from the extra half-plane (stretched)", "clean_site's_Voronoi_volume_percent_over_the_crystal's": 10.5, "clean_site's_neighbours": {"Ga": 4}, "electron's_potential_energy_at_the_clean_site_over_the_far_atoms'_eV": -0.13, "nearest_atoms": "4 Ga + 1 N at 2.39–2.77 Å", "ang_off_its_site": 0.2, "host_atoms_that_moved_over_0.3_bonds": 5, "Lowdin_charge_e": 0.04, "moment_added_to_the_cell_muB": 0.0, "charge_correction_eV": 0.04, "atoms": ["Se 0.00 0.00 0.00", "Ga -0.06 2.31 0.61", "Ga -0.52 0.34 -2.32", "Ga -2.39 -0.65 0.62", "N 0.10 -2.74 -0.16", "Ga 2.56 -0.84 0.66", "N -0.14 2.17 2.57", "Ga -0.68 0.44 3.28", "N 1.71 2.97 -0.05", "N -2.24 -0.54 2.55", "N -0.11 2.16 -2.70"]}, "in_the_perfect_crystal": {"nearest_atoms": "4 Ga at 2.32–2.34 Å", "ang_off_its_site": 0.02, "host_atoms_that_moved_over_0.3_bonds": 0, "Lowdin_charge_e": 0.02, "moment_added_to_the_cell_muB": 0.0, "charge_correction_eV": 0.05, "atoms": ["Se 0.00 0.00 0.00", "Ga -1.89 1.09 0.79", "Ga 1.89 1.09 0.79", "Ga 0.00 -2.19 0.79", "Ga 0.00 0.00 -2.34", "Ga 0.00 0.00 3.23", "N 1.63 0.94 -2.64", "N 0.00 -1.89 -2.64", "N -1.64 0.94 -2.64", "N 3.27 0.01 0.03", "N -1.64 2.83 0.03", "N -3.27 0.01 0.03", "N 1.63 -2.83 0.03", "N 1.64 2.83 0.03", "N -1.63 -2.83 0.03", "N -1.64 0.94 2.68", "N 1.63 0.94 2.68", "N 0.00 -1.89 2.68"]}}, "notes_on_the_results": {"doubts": ["With the guest replaced by N again, the dislocation relaxed up to 0.29 eV below the clean cell in r²SCAN. In every method such a fall is taken off the binding of each state whose core has changed in that way, which for the main one is 0.29 eV in r²SCAN, 0.48 eV in HSE06 and 0.88 eV in the dielectric-dependent r²SCAN hybrid. A state that is only about halfway there is unsure by the whole fall, and a level includes any difference between its two charges' falls.", "Atoms over two bonds from the defect moved by up to 0.7 Å, so the core has shifted or been rebuilt, and the value holds for one defect in each 10 Å of line."]}, "run_times": ["r²SCAN relaxation of the host alone in the dipole's cell, with a search for lower electronic states, in our DFT code (680 atoms): 1,029 s on 32 vCPUs (AMD EPYC).", "a search of a defect's sites and shapes, with the learned potential PET-MAD, 2 runs (672 to 680 atoms): 331 to 368 s each on 16 vCPUs (AMD EPYC).", "r²SCAN relaxation of the defect in the dipole's cell, with a search for lower electronic states, in our DFT code, 20 runs (680 atoms): 40 to 197 s each on one H100.", "relaxations with a learned potential, and not DFT, 9 runs (672 to 680 atoms): 7 to 28 s each on one shared H100.", "r²SCAN relaxation of the host after the guest has left, in the dipole's cell, with a search for lower electronic states, in our DFT code, 6 runs (680 atoms): 44 to 56 s each on one H100.", "HSE06 single point of the defect in the dipole's cell, with a search for lower electronic states, in our DFT code, 5 runs (680 atoms): 99 to 105 s each on one H100.", "HSE06 single point of the host alone in the dipole's cell, with a search for lower electronic states, in our DFT code (680 atoms): 77 s on one H200.", "HSE06 single point of the host after the guest has left, in the dipole's cell, with a search for lower electronic states, in our DFT code (680 atoms): 85 s on one H100.", "r²SCAN relaxation of carriers that the clean core traps, in the dipole's cell, with a search for lower electronic states, in our DFT code, 2 runs (680 atoms): 3,060 to 13,334 s each on 32 vCPUs (AMD EPYC).", "r²SCAN relaxation of carriers that the clean core traps, in the dipole's cell, with a search for lower electronic states, in our DFT code, 7 runs (680 atoms): 47 to 89 s each on one H100.", "HSE06 single point of carriers that the clean core traps, in the dipole's cell, with a search for lower electronic states, in our DFT code (680 atoms): 86 s on one H100.", "dielectric-dependent r²SCAN hybrid single point of the defect in the dipole's cell, with a search for lower electronic states, in our DFT code (680 atoms): 122 s on one H100.", "dielectric-dependent r²SCAN hybrid single point of the host alone in the dipole's cell, with a search for lower electronic states, in our DFT code (680 atoms): 110 s on one H100.", "dielectric-dependent r²SCAN hybrid single point of the host after the guest has left, in the dipole's cell, with a search for lower electronic states, in our DFT code (680 atoms): 109 s on one H100.", "r²SCAN relaxation of the host alone in the perfect supercell, with a search for lower electronic states, in our DFT code (672 atoms): 531 s on 32 vCPUs (AMD EPYC).", "r²SCAN relaxation of the defect in the perfect supercell, with a search for lower electronic states, in our DFT code, 3 runs (672 atoms): 41 to 47 s each on one H100.", "HSE06 single point of the defect in the perfect supercell, with a search for lower electronic states, in our DFT code (672 atoms): 97 s on one H100.", "HSE06 single point of the host alone in the perfect supercell, with a search for lower electronic states, in our DFT code (672 atoms): 81 s on one H100.", "dielectric-dependent r²SCAN hybrid single point of the defect in the perfect supercell, with a search for lower electronic states, in our DFT code (672 atoms): 125 s on one H100.", "dielectric-dependent r²SCAN hybrid single point of the host alone in the perfect supercell, with a search for lower electronic states, in our DFT code (672 atoms): 99 s on one H200."]}